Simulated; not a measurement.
{"formula": "Rb2BaCdSb2", "space_group": "Pmc2_1", "property": "Mössbauer parameters", "of": {"nucleus": "121Sb"}, "method": {"name": "r²SCAN+rVV10", "program": "dft", "known_error": "In our tests its isomer shifts missed 16 measured ones by 0.5 mm/s on average, and its quadrupole couplings missed 83 measured ones of various elements, three of them Sb's, by 10% in the median."}, "notes": ["The parameters are for atoms at rest. Velocities are for the γ ray of 37.13 keV. The coupling is eQVzz, for the ground level's tabulated quadrupole moment Q of −543 mb (Stone, IAEA, INDC(NDS)-0833, 2021). A site's number counts its element's sites in the structure's order.", "The isomer shift is against InSb, from the density at the nucleus by a straight line that is fitted to the measured shifts of 16 sites. In our tests that line put InSb itself at +0.47 mm/s, and not at zero. How well it ranks similar crystals hasn't been tested.", "Spin–orbit coupling is left out, which can move the gradients at and beside Sb. In our tests it moved some heavy elements' by next to nothing, and Bi's in Bi₂Se₃ by over half.", "Where the asymmetry is near 1, the signs and Vzz's axis say little.", "The remaining notes are on the crystal's structure and ground state.", "Without spin–orbit coupling, a narrow gap in r²SCAN+rVV10 of a compound of Sb, Te, Hg or Tl can be too wide as well as too narrow.", "With spin–orbit coupling a gap in r²SCAN+rVV10 is usually too narrow, so it needn't be nearer the real one than the gap without."], "values": {"sites": {"Sb1": {"isomer_shift_mm_per_s": 0.71, "quadrupole_coupling_mm_per_s": 9.4, "Vzz_1e21_V_per_m2": -21.4, "asymmetry": 0.9, "Vzz_axis": "at 88° to its shortest bond (to Cd)"}, "Sb2": {"isomer_shift_mm_per_s": 0.78, "quadrupole_coupling_mm_per_s": 10.08, "Vzz_1e21_V_per_m2": -23.0, "asymmetry": 0.93, "Vzz_axis": "along a"}}, "mean_isomer_shift_mm_per_s": 0.75}, "structure": {"cell": {"a": 5.118, "b": 10.149, "c": 8.528}, "sites": [["Rb", "2a", 0, 0.1588, 0], ["Rb", "2b", 0.5, 0.0755, 0.316], ["Ba", "2a", 0, 0.4544, 0.333], ["Cd", "2b", 0.5, 0.3279, 0.6801], ["Sb", "2a", 0, 0.1917, 0.5943], ["Sb", "2b", 0.5, 0.3926, 0.0448]], "relaxed_in": "r²SCAN+rVV10", "starting_structure": "a calculated one, made by putting other elements into a structure from the Materials Project or the Crystallography Open Database and relaxing it with the learned potential PET-OMat"}, "ground_state": {"method": "r²SCAN+rVV10", "program": "dft", "energy_above_hull_meV_per_atom": 0, "magnetic_order": "none"}, "notes_on_the_results": {"notes": ["By Löwdin's projections, Sb1's valence shell holds 1.73 s and 4.53 p electrons, of which the p orbital along the axis of Vzz holds 1.61 electrons, and the two across it 1.46 each on average; Sb2's valence shell holds 1.64 s and 4.31 p electrons, of which the p orbital along the axis of Vzz holds 1.49 electrons, and the two across it 1.41 each on average. These counts move charge from anions to cations, so they compare only between sites with like neighbours, and to about 0.03 electron. In our tests an imbalance of under 0.2 electron followed the gradient poorly. In a few test crystals an s electron was worth about −19 mm/s of shift, and a p electron +1."]}, "run_times": {"this_property": ["r²SCAN+rVV10 single point with electric field gradients (12 atoms, 90 k-points): 44 s on 4 vCPUs (AMD EPYC).", "r²SCAN+rVV10 single point (12 atoms, 90 k-points): 52 s on 4 vCPUs (AMD EPYC).", "Together these used 6.4 vCPU-minutes."]}}